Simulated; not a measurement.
{"formula": "Bi3O4Cl", "space_group": "C2/c", "property": "Seebeck coefficient against doping and temperature", "of": {"carriers": "holes"}, "method": {"name": "Boltzmann equation at a constant relaxation time, on HSE06's bands with spin–orbit coupling, as our own script fitted them to its levels and r²SCAN's", "program": "The DFT code and BoltzTraP2 26.3.1", "known_error": "In our only tests with gaps over 1 eV in r²SCAN, on three oxides and TiCoSb, whose gaps reach 2.2 eV, it fell short of all 14 measured coefficients, typically by a third. Our checks add no k-points between the lines that a note describes, so a value can occasionally be off by several times what they show, above all where many bands cross near an edge, as in a supercell."}, "notes": ["Each mass is that of one parabolic band with as many holes and the same conductivity or Seebeck coefficient.", "The values without an axis are for grains of all orientations side by side. In so low a symmetry the axes are the conductivity's principal ones, which are found anew at each doping and temperature.", "While one sign of carrier conducts, the coefficient depends on how the relaxation time changes with energy, and not on its length. The second set of values has scattering in proportion to the density of states, which in doped crystals missed measurements by more, nearly always falling short, and sometimes had the wrong sign.", "The highest power factor is sought among the dopings of 10¹⁷ to 10²¹ per cm³ that give the coefficient the carriers' own sign, and leave the Fermi level within 0.5 eV of the gap.", "Doping only moves the Fermi level in the static crystal's bands, which is crude at 10²¹ per cm³. Phonon drag and polarons are left out, and whether the crystal can be so doped or so heated isn't calculated.", "The remaining notes are on the crystal's structure and ground state.", "With spin–orbit coupling a gap in r²SCAN is usually too narrow, so it needn't be nearer the real one than the gap without."], "values": {"net_doping_per_cm3": [1e+18, 1e+19, 1e+20, 1e+21], "seebeck_coefficient_microvolt_per_K": {"300 K": [687, 489, 290, 97], "600 K": [738, 540, 341, 140], "900 K": [763, 565, 366, 165]}, "seebeck_coefficient_with_scattering_by_density_of_states_microvolt_per_K": {"300 K": [675, 477, 279, 94], "600 K": [733, 535, 336, 138], "900 K": [759, 560, 362, 160]}, "seebeck_coefficient_by_axis_microvolt_per_K": {"best conducting": {"300 K": [684, 486, 288, 96], "600 K": [737, 538, 340, 140], "900 K": [764, 565, 366, 165]}, "second": {"300 K": [668, 469, 271, 85], "600 K": [726, 528, 329, 133], "900 K": [755, 557, 358, 159]}, "third": {"300 K": [727, 529, 327, 112], "600 K": [755, 556, 356, 148], "900 K": [772, 573, 374, 169]}}, "conductivity_over_relaxation_time_1e18_per_ohm_m_s": {"300 K": [0.0081, 0.081, 0.81, 7.7], "600 K": [0.0074, 0.074, 0.74, 6.9], "900 K": [0.0066, 0.066, 0.66, 6.1]}, "conductivity_over_relaxation_time_by_axis_1e18_per_ohm_m_s": {"best conducting": {"300 K": [0.012, 0.12, 1.2, 11], "600 K": [0.011, 0.11, 1.1, 10], "900 K": [0.0097, 0.097, 0.96, 9.0]}, "second": {"300 K": [0.0077, 0.077, 0.76, 6.2], "600 K": [0.0062, 0.062, 0.62, 5.4], "900 K": [0.0053, 0.053, 0.52, 4.7]}, "third": {"300 K": [0.0044, 0.045, 0.46, 5.6], "600 K": [0.0051, 0.051, 0.51, 5.2], "900 K": [0.0048, 0.048, 0.48, 4.6]}}, "fermi_level_below_the_valence_band_top_eV": {"300 K": [-0.15, -0.09, -0.03, 0.06], "600 K": [-0.34, -0.23, -0.1, 0.05], "900 K": [-0.55, -0.37, -0.19, 0.01]}, "conductivity_mass_in_electron_masses": {"300 K": [3.5, 3.5, 3.5, 3.6], "600 K": [3.8, 3.8, 3.8, 4.1], "900 K": [4.3, 4.3, 4.3, 4.6]}, "seebeck_mass_in_electron_masses": {"300 K": [4.5, 4.5, 4.4, 3.5], "600 K": [3.3, 3.3, 3.3, 2.8], "900 K": [2.7, 2.7, 2.7, 2.3]}, "highest_power_factor_over_relaxation_time_1e10_W_per_m_K2_s": {"300 K": 9.5, "600 K": 15, "900 K": 17}, "doping_at_that_power_factor_per_cm3": {"300 K": 4e+20, "600 K": 6e+20, "900 K": 8e+20}, "seebeck_coefficient_at_that_power_factor_microvolt_per_K": {"300 K": 172, "600 K": 184, "900 K": 188}, "gap_of_these_bands_eV": 3.36}, "structure": {"cell": {"a": 19.452, "b": 5.692, "c": 5.73, "beta": 105.69}, "sites": [["Bi", "4e", 0, 0.704, 0.25], ["Bi", "8f", 0.1455, 0.2051, 0.4365], ["O", "8f", 0.0648, 0.4312, 0.4829], ["O", "8f", 0.0927, 0.039, 0.1082], ["Cl", "4c", 0.25, 0.25, 0]], "relaxed_in": "r²SCAN", "starting_structure": "a measured one from the Crystallography Open Database"}, "ground_state": {"method": "r²SCAN", "program": "dft", "energy_above_hull_meV_per_atom": 2, "magnetic_order": "none"}, "notes_on_the_results": {"notes": ["The bands are r²SCAN's, corrected by a fit to HSE06's own levels at 36 k-points. Near the edges the fit misses a point that is left out of it by about 3 meV, on average.", "The bands have a gap of 3.36 eV, against a gap of 2.75 eV in r²SCAN with spin–orbit coupling.", "Within 0.3 eV of their top, the valence bands have maxima at the zone-boundary point k = (0.5, 0.5, 0) (one valley) and at the zone-boundary point k = (1, 0, 0) (one valley, 0.01 eV lower). Here k is in the reciprocal axes of the conventional cell. Valleys with a barrier of under 15 meV between them count as one. Where two bands cross, the interpolation can make the crossing look like a valley.", "The sums count the calculated bands' states within 1.2 eV of the band edges, with BoltzTraP2's limit on the Fermi function's argument (fd._FD_XMAX) set to 60. For the second set, our script finds the mean squared velocity at each energy in bins of 0.005 meV, on up to eight randomly shifted k-meshes.", "BoltzTraP2 interpolated the bands from 744 k-points that symmetry leaves distinct, and misses further points near the edges by about 1 meV. The crystal's lattice planes lie up to 9.4 Å apart, so each k-point near a band edge was put on a line of 16 across the zone, at right angles to those planes. As a check, the sums were repeated with lines of half as many, and with a Fourier series that is smoother from one line to the next, each time with other random shifts. That changes the given tables of Seebeck coefficients and conductivities by 1% or less, with a coefficient's size taken as at least 86 μV/K and at most 500.", "The remaining notes are on the crystal's structure and ground state.", "Without spin–orbit coupling, a wide gap in r²SCAN of an oxide of Bi is typically within about 10% of the measured edge of absorption."]}, "run_times": {"this_property": ["r²SCAN+SOC single point with band energies, 6 runs (16 atoms, 36 k-points): from 12 s (bands at 6 k-points) to 51 s (bands at 83 k-points) on 16 vCPUs (AMD EPYC), summing to 2.7 min.", "Gaussian-process model of a hybrid's correction to the bands, 3 runs: 1 to 2 s each on 4 vCPUs (AMD EPYC), summing to 5 s.", "HSE06+SOC single point with band energies, 3 runs (16 atoms, 15 k-points, light settings): from 84 s (bands at 9 k-points) to 1.8 min (bands at 12 k-points) on 16 vCPUs (AMD EPYC), summing to 4.7 min.", "r²SCAN+SOC single point with band energies, 7 runs (16 atoms, 36 k-points): from 32 s (bands at 86 k-points) to 2.0 min (bands at 85 k-points) on 16 vCPUs (Intel Xeon), summing to 8.2 min.", "BoltzTraP2, band interpolation and Boltzmann transport, 3 runs (16 atoms, 10 bands): from 11 s (378 irreducible k-points) to 19 s (744 irreducible k-points) on 4 vCPUs (AMD EPYC), summing to 42 s.", "BoltzTraP2, band interpolation and search for valleys (16 atoms, 10 bands, 149 irreducible k-points): 3 s on 4 vCPUs (AMD EPYC).", "Together these used 4.2 vCPU-hours."]}}